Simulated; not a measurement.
{"formula": "CaMoO3", "space_group": "P-1", "property": "surface energy and band edges", "of": {"face": "(0 1 0)", "terminations": ["2 O, with Ca at 0.80 Å beneath it as cut", "2 O, with CaO at 0.94 Å beneath it as cut"]}, "method": {"name": "r²SCAN+U (U = 2.7 eV on Mo) on a slab", "program": "dft"}, "notes": ["The cut breaks 14.0 Ca–O (2.37 to 2.68 Å) and 9.4 Mo–O (2.01 to 2.09 Å) bonds per nm², for the two new faces together.", "The slab's two sides differ, so its energy and stress are their means, and any pair of numbers is in the order of the terminations.", "In the slab, the orbitals that have a U started from the crystal's own filling. The free atoms were slightly shaken. The outer ions' other fillings weren't searched, and one may lie lower.", "The slab is bare and stoichiometric. A learned potential (PET-OMat) chose its cut and starting positions, from which r²SCAN+U relaxed it, with its middle held.", "The remaining notes are on the crystal's structure and ground state.", "The gap in r²SCAN+U may be too narrow, but a U on Mo or W can also open a gap in a crystal that is really a metal.", "r²SCAN+U can choose the wrong magnetic order, or give one to a crystal that really has none."], "caution": "Some of these results are doubtful; see the notes after them.", "values": {"mean_surface_energy_J_per_m2": null, "ionisation_energy_eV": null, "electron_affinity_eV": null}, "structure": {"cell": {"a": 5.436, "b": 5.628, "c": 7.87, "alpha": 89.78, "beta": 89.83, "gamma": 88.64}, "sites": [["Ca", "2i", 0.004, 0.5478, 0.2513], ["Ca", "2i", 0.4813, 0.0569, 0.2499], ["Mo", "1a", 0, 0, 0], ["Mo", "1b", 0, 0, 0.5], ["Mo", "1e", 0.5, 0.5, 0], ["Mo", "1h", 0.5, 0.5, 0.5], ["O", "2i", 0.102, 0.0376, 0.7547], ["O", "2i", 0.1924, 0.2905, 0.0524], ["O", "2i", 0.195, 0.2906, 0.4503], ["O", "2i", 0.2871, 0.8069, 0.046], ["O", "2i", 0.2978, 0.7947, 0.4474], ["O", "2i", 0.4074, 0.5384, 0.7438]], "relaxed_in": "r²SCAN+U (U = 2.7 eV on Mo)", "starting_structure": "a calculated one from the Materials Project", "slab": {"atoms": 80, "thickness_A": 11.3, "surface_cell": {"a": 7.87, "b": 10.87, "gamma": 90.2}}}, "ground_state": {"method": "r²SCAN+U", "program": "dft", "energy_above_hull_meV_per_atom": 0, "magnetic_order": "antiferromagnetic"}, "notes_on_the_results": {"notes": ["Those differ slightly, which adds to the error of any difference between the runs, and can by itself fail a check.", "The slab, or the cell that it's set against, may not have kept the crystal's state of spins and orbitals. So its figures are unreliable, and none is given as a value."], "on_the_method": {"known_error": "None applies, since it gives no value."}}, "run_times": {"this_property": ["The learned potential PET-OMat, first guess at the structure, which DFT may not use (40 atoms): 8 s on 4 vCPUs (Intel Xeon).", "The learned potential PET-OMat, screening and relaxations of candidate slabs, 5 runs: from 1.9 min (at most 96 atoms, 1 face) to 7.8 min (at most 200 atoms, 7 faces) on 16 vCPUs, summing to 20 min.", "r²SCAN+U relaxation in a fixed cell, 6 runs (spin-polarised): from 67 s (40 atoms, 30 k-points, 8 steps) to 10 min (80 atoms, 6 k-points, cell with vacuum, 9 steps) on 16 vCPUs, summing to 26 min.", "r²SCAN+U single point, 11 runs (spin-polarised): from 19 s (40 atoms, 30 k-points) to 4.4 min (40 atoms, 420 k-points) on 16 vCPUs, summing to 21 min.", "r²SCAN+U single point, 3 runs (120 atoms, 35 k-points, spin-polarised, cell with vacuum): 18 to 39 min each on 32 vCPUs, summing to 82 min.", "r²SCAN+U single point (120 atoms, 6 k-points, spin-polarised, cell with vacuum): 35 min on 16 vCPUs (AMD EPYC).", "r²SCAN+U single point, 2 runs (120 atoms, 6 k-points, spin-polarised, cell with vacuum): 91 min to 2.4 h each on 32 vCPUs.", "r²SCAN+U single point, with its SCF unconverged, 2 runs (120 atoms, 6 k-points, spin-polarised, cell with vacuum): 51 to 61 min each on 16 vCPUs (AMD EPYC).", "r²SCAN+U single point with band energies (40 atoms, 16 k-points, bands at 1 k-point, spin-polarised): 26 s on 16 vCPUs (Intel Xeon).", "HSE06 single point with band energies, 2 runs (40 atoms, 16 k-points, bands at 1 k-point, spin-polarised): 94 s to 1.8 min each on 32 vCPUs (AMD EPYC).", "PBEsol+U single point, 2 runs (40 atoms, 8 k-points, spin-polarised): 17 to 32 s each on 4 vCPUs (AMD EPYC).", "PBEsol+U search for the lowest filling of the orbitals (40 atoms, 8 k-points, spin-polarised, light settings): 3.6 min on 4 vCPUs (AMD EPYC).", "Together these used 229 vCPU-hours.", "These runs were for 4 cuts of its faces together."]}}